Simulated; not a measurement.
{"formula": "BaAg2O2", "space_group": "I4_1/amd", "property": "electric field gradients and quadrupole couplings", "method": {"name": "r²SCAN", "program": "dft", "known_error": "In our tests on 74 crystals, 83 quadrupole couplings of various elements lay typically 10% from the measured ones, and within 25% four times in five, though small ones can be far off."}, "notes": ["The gradients are for atoms at rest. Vzz is the tensor's principal value of largest size. A coupling is the size of eQVzz/h, for the isotope's tabulated quadrupole moment Q (Stone, IAEA, INDC(NDS)-0833, 2021).", "The remaining notes are on the crystal's structure and ground state.", "r²SCAN puts Cu's and Ag's filled d levels too high, so such a compound's gap is typically 0.8 to 1.5 eV too narrow, and can close."], "values": {"sites": {"Ag": {"Vzz_1e21_V_per_m2": -21.6, "asymmetry": 0.47}, "Ba": {"Vzz_1e21_V_per_m2": -13.8, "asymmetry": 0.0, "isotope": "137Ba", "quadrupole_coupling_size_MHz": 78.7, "highest_NQR_line_MHz": 39.4}, "O": {"Vzz_1e21_V_per_m2": -6.05, "asymmetry": 0.01, "Vzz_axis": "at right angles to c", "isotope": "17O", "quadrupole_coupling_size_MHz": 3.74, "highest_NQR_line_MHz": 1.12}}}, "structure": {"origin_choice": 2, "cell": {"a": 5.856, "c": 10.813}, "sites": [["Ag", "8c", 0, 0, 0], ["Ba", "4b", 0, 0.25, 0.375], ["O", "8e", 0, 0.25, 0.1363]], "relaxed_in": "r²SCAN", "starting_structure": "a calculated one from the Materials Project"}, "ground_state": {"method": "r²SCAN", "program": "dft", "energy_above_hull_meV_per_atom": 17, "magnetic_order": "none"}, "notes_on_the_results": {"notes": ["Among the atoms of O, Vzz lies along 2 different directions.", "By Löwdin's projections, O's p orbital along the axis of Vzz holds 1.76 electrons, and the two across it 1.64 each on average. These counts move charge from anions to cations, so they compare only between sites with like neighbours, and to about 0.03 electron. In our tests an imbalance of under 0.2 electron followed the gradient poorly."]}, "run_times": {"this_property": ["r²SCAN single point with electric field gradients (10 atoms, 200 k-points): 7 s on 4 vCPUs (AMD EPYC).", "r²SCAN single point (10 atoms, 200 k-points): 14 s on 4 vCPUs (AMD EPYC).", "Together these used 84 vCPU-seconds."]}}